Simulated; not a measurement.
{"formula": "ZrVO2Cl2", "space_group": "Pmm2", "property": "a calculation that gave no result", "of": {"calculation": "magnetocrystalline anisotropy", "settings": {"functional": "r2SCAN", "self-consistent": false}}, "method": {"name": "magnetocrystalline anisotropy, for the crystal as relaxed in r²SCAN+U+rVV10 (U = 1 eV on V)", "program": "dft"}, "notes": ["The remaining notes are on the crystal's structure and ground state.", "In our tests on oxides, the gap in r²SCAN with a U missed measured ones by 0.5 eV on average, and was about as often too wide as too narrow.", "r²SCAN+U+rVV10 can choose the wrong magnetic order, or give one to a crystal that really has none."], "caution": "The crystal's structure or ground state is in some doubt; see the notes after the results.", "structure": {"cell": {"a": 3.48, "b": 4.12, "c": 7.612}, "sites": [["Zr", "1a", 0, 0, 0], ["V", "1d", 0.5, 0.5, 0.2204], ["O", "1b", 0, 0.5, 0.0353], ["O", "1c", 0.5, 0, 0.1488], ["Cl", "1b", 0, 0.5, 0.4382], ["Cl", "1c", 0.5, 0, 0.7518]], "relaxed_in": "r²SCAN+U+rVV10 (U = 1 eV on V)", "starting_structure": "a calculated one from the Open Quantum Materials Database"}, "ground_state": {"method": "r²SCAN+U+rVV10", "program": "dft", "energy_above_hull_meV_per_atom": 182, "magnetic_order": "antiferromagnetic"}, "notes_on_the_results": {"notes": ["The anisotropy is not settled, since spin–orbit coupling cants the spins or mixes the levels too strongly for second variation to hold. Second variation gives K = 1.40 MJ/m³, which isn't given as a value. Spin–orbit coupling is added to the collinear state by second variation. In r²SCAN the spin moments within atomic spheres are V ±2.12 μB. This calculation leaves out the U, so its moments and gap differ from the ground state's. Without spin–orbit coupling, and on a rough k-mesh, the gap is about 1.0 eV. The finest k-mesh has 216 points, with 234 empty bands and a smearing of 0.05 eV.", "The remaining notes are on the crystal's structure and ground state.", "In its magnetic order, a distortion shifts atoms by up to 0.01 Å, which is averaged out in the structure that is given."]}, "run_times": {"this_calculation": ["r²SCAN single point with force-theorem magnetic anisotropy, 2 runs (24 atoms, 3×3×3 k-mesh, spin-polarised): 87 s and 6.1 min (6×6×6 k-mesh for the non-self-consistent bands) on 16 vCPUs (Intel Xeon).", "pymatgen, Ewald sums of magnetic dipoles: 1 s on 4 vCPUs (AMD EPYC).", "Together these used 2.0 vCPU-hours."]}}